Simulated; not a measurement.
{"formula": "Bi4Te3", "space_group": "R-3m", "property": "phonon spectrum", "method": {"name": "harmonic phonons by finite displacements in r²SCAN+rVV10", "program": "The DFT code for the forces and phonopy 4.13 for the interpolation, with our own scripts for the force constants and sums", "known_error": "In our tests on crystals that r²SCAN makes metals without moments, the entropy at 298 K was typically 2% from the measured one and at worst 13% too low (13 crystals), the highest optical frequency at Γ, without any longitudinal shift, typically 4% and at worst 14% (14), and the zone's boundary wasn't tested."}, "notes": ["The force constants are from frozen waves at 4 distinct wavevectors, on a superlattice that is at least 8 Å across. The softest waves were calculated again with more k-points.", "The electrons are smeared by 0.15 eV, which weakens any anomaly that comes from the Fermi surface.", "The sums over the modes are given whether or not the crystal survives to each temperature, and leave out anharmonicity, thermal expansion and the electrons' part.", "The k-points can move a metal's low modes far: in our tests a denser mesh raised one by half in one metal, and made a large imaginary one real in another.", "An instability that the Fermi surface causes between the calculated wavevectors could be missed, as could a weak one to a uniform strain.", "The Debye temperature is that of a Debye spectrum with the same mean frequency, and can lie far from the usual one, which rests on the sound waves.", "The dispersion's lines are in the reciprocal axes of the conventional cell, and run from Γ up to the wave that doubles the primitive cell. A point with * is interpolated, which is least sure for the lowest branches, and can make a real mode imaginary. On a superlattice under 10 Å across, a low mode with * can be off by half or more, as one was in our test of HfVGe.", "Wavevectors q are in the reciprocal axes of the conventional cell.", "The vibrations are calculated without spin–orbit coupling, which can shift them with such heavy atoms."], "caution": "Some of these results are doubtful; see the notes after them.", "values": {"has_imaginary_modes": false, "highest_frequency_cm-1": 139, "optical_frequencies_at_gamma_cm-1": [26, 26, 38, 39, 39, 59, 74, 74, 98, 98, 101, 101, 108, 111, 111, 127, 127, 138], "frequencies_at_zone_boundary_cm-1": {"q = (0, 0, 3/2)": [15, 15, 21, 21, 23, 27, 40, 40, 62, 80, 80, 101, 101, 101, 101, 110, 110, 114, 127, 135, 138], "q = (1/2, 0, 1/2)": [33, 34, 41, 44, 48, 51, 54, 59, 73, 80, 82, 94, 97, 99, 103, 104, 106, 108, 116, 118, 124], "q = (0, 1/2, 1)": [35, 36, 38, 40, 49, 52, 54, 59, 73, 78, 83, 95, 97, 99, 101, 106, 107, 107, 114, 119, 124]}, "dispersion_cm-1": {"(ζ, 0, 0)": {"ζ = 0": [0, 0, 0, 26, 26, 38, 39, 39, 59, 74, 74, 98, 98, 101, 101, 108, 111, 111, 127, 127, 138], "ζ = 3/8*": [32, 34, 40, 40, 47, 48, 50, 61, 72, 81, 85, 94, 96, 97, 102, 105, 106, 109, 116, 119, 122], "ζ = 3/4*": [26, 31, 37, 39, 42, 45, 47, 54, 66, 84, 85, 95, 97, 101, 101, 107, 108, 112, 121, 122, 124], "ζ = 9/8*": [21, 23, 27, 29, 32, 36, 40, 45, 59, 80, 83, 98, 100, 100, 101, 110, 111, 111, 125, 129, 134], "ζ = 3/2": [35, 36, 38, 40, 49, 52, 54, 59, 73, 78, 83, 95, 97, 99, 101, 106, 107, 107, 114, 119, 124]}, "(ζ, ζ, 0)": {"ζ = 0": [0, 0, 0, 26, 26, 38, 39, 39, 59, 74, 74, 98, 98, 101, 101, 108, 111, 111, 127, 127, 138], "ζ = 1/6*": [29, 35, 39, 41, 44, 45, 49, 56, 67, 83, 87, 92, 97, 97, 102, 105, 108, 112, 119, 119, 119], "ζ = 1/4*": [36, 42, 43, 45, 49, 55, 56, 60, 72, 84, 89, 90, 98, 99, 102, 103, 107, 110, 112, 114, 114], "ζ = 1/3*": [41, 41, 44, 44, 52, 57, 60, 65, 77, 88, 88, 89, 98, 98, 99, 102, 108, 110, 110, 111, 111], "ζ = 1/2": [35, 36, 38, 40, 49, 52, 54, 59, 73, 78, 83, 95, 97, 99, 101, 106, 107, 107, 114, 119, 124]}, "(0, 0, ζ)": {"ζ = 0": [0, 0, 0, 26, 26, 38, 39, 39, 59, 74, 74, 98, 98, 101, 101, 108, 111, 111, 127, 127, 138], "ζ = 3/8*": [5, 5, 7, 25, 25, 37, 39, 39, 59, 75, 75, 99, 99, 101, 101, 109, 111, 111, 127, 128, 138], "ζ = 3/4*": [10, 10, 13, 24, 24, 34, 39, 39, 60, 77, 77, 99, 99, 102, 102, 111, 111, 112, 127, 130, 139], "ζ = 9/8*": [14, 14, 19, 22, 22, 30, 40, 40, 61, 79, 79, 100, 100, 101, 101, 110, 110, 113, 127, 133, 139], "ζ = 3/2": [15, 15, 21, 21, 23, 27, 40, 40, 62, 80, 80, 101, 101, 101, 101, 110, 110, 114, 127, 135, 138]}}, "density_of_states": {"bin_width_cm-1": 10, "percent_of_modes": [0, 0, 3, 11, 14, 9, 2, 4, 9, 13, 17, 11, 5, 1]}, "mean_frequency_cm-1": 79, "mean_frequency_by_element_cm-1": {"Bi": 71, "Te": 89}, "debye_temperature_of_the_mean_frequency_K": 151, "widest_gap_cm-1": 0, "zero_point_energy_meV_per_atom": 14.7, "vibrational_free_energy_meV_per_atom": {"50 K": 12, "100 K": 2, "200 K": -33, "298 K": -81, "600 K": -273, "1000 K": -587}, "vibrational_entropy_J_per_K_mol_atoms": {"50 K": 12.0, "100 K": 25.7, "200 K": 41.9, "298 K": 51.6, "600 K": 68.9, "1000 K": 81.6}, "isochoric_heat_capacity_J_per_K_mol_atoms": {"50 K": 16.4, "100 K": 22.2, "200 K": 24.2, "298 K": 24.6, "600 K": 24.9, "1000 K": 24.9}, "isochoric_specific_heat_at_298_K_J_per_g_K": 0.141, "mean_on_site_force_constant_N_per_m": {"Bi": 76, "Te": 64}, "rms_displacement_along_one_axis_at_298_K_Å": {"Bi": 0.12, "Te": 0.106}, "rms_displacement_along_one_axis_at_0_K_Å": {"Bi": 0.038, "Te": 0.041}, "rms_displacement_by_axis_at_298_K_Å": {"Bi": {"c": 0.132, "perpendicular to c": 0.113}, "Te": {"c": 0.111, "perpendicular to c": 0.103}}}, "measured": ["Measured on Bi4Te3 (R-3m): highest zone-centre phonon 132.2 cm⁻¹ (film, 50 nm, Raman).", "Measured: standard entropy 385.2 J/(mol K) (powder, 298 K, EMF of concentration cells)."], "structure": {"cell": {"a": 4.449, "c": 42.437}, "sites": [["Bi", "6c", 0, 0, 0.1472], ["Bi", "6c", 0, 0, 0.2863], ["Te", "3a", 0, 0, 0], ["Te", "6c", 0, 0, 0.4205]], "relaxed_in": "r²SCAN+rVV10", "starting_structure": "a measured one from the Crystallography Open Database"}, "ground_state": {"method": "r²SCAN+rVV10", "program": "dft", "energy_above_hull_meV_per_atom": 0, "magnetic_order": "none"}, "notes_on_the_results": {"notes": ["The zone's boundary is listed only where a wave doubles the cell. The softest mode there has 63% of its kinetic energy on Bi and 37% on Te, and moves the atoms mostly perpendicular to c. Bi moves furthest.", "The spectrum has no gap wider than 6 cm⁻¹.", "The displacements are rough, since they rest on long waves that slide layers, chains or molecules past one another.", "It's calculated as a metal, without LO–TO splitting, so if the real crystal has a gap, the top of each band of modes may be too low.", "The remaining notes are on the crystal's structure and ground state.", "The ground state's bands, in r²SCAN+rVV10, touch or overlap only slightly, and that functional can close a real gap."]}, "run_times": {"this_property": ["r²SCAN+rVV10 single point (7 atoms, 512 k-points): 22 s on 4 vCPUs (AMD EPYC).", "r²SCAN+rVV10 single point, 33 runs: from 11 s (7 atoms, 1,024 k-points) to 2.9 min (14 atoms, 512 k-points) on 16 vCPUs, summing to 38 min.", "phonopy, phonon spectrum and thermal properties from given force constants (7 atoms): 2 s on 4 vCPUs (AMD EPYC).", "phonopy, phonon density of states from given force constants (7 atoms): 1 s on 4 vCPUs (AMD EPYC).", "phonopy, phonon dispersion from given force constants (7 atoms): 1 s on 4 vCPUs (AMD EPYC).", "Together these used 10 vCPU-hours."]}}